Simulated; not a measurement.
{"formula": "AlSb", "space_group": "P6_3mc", "property": "lattice thermal conductivity", "of": {"temperature_K": 600}, "method": {"name": "the phonons' Boltzmann equation with three-phonon, four-phonon and isotope scattering, and wave-like tunnelling between branches, on forces from r²SCAN+rVV10", "program": "The DFT code, phono3py 4.13 and FourPhonon 1.3, with our own scripts for the force constants", "known_error": "In our test of r²SCAN near 300 K on 44 crystals that are bonded in three dimensions, it lay typically 13% above single crystals' measured values and 50% above polycrystals', and one in ten was off by a factor of 2."}, "notes": ["The conductivity is a mean over directions, for the perfect lattice as it is at 0 K, whether or not that survives to this temperature.", "The force constants were fitted to the forces in 108 randomly displaced supercells, with Born charges found by perturbation theory with r²SCAN.", "The strongest bonds set the cubic forces' share, which says little of a loosely held atom.", "The carriers' medians are weighted by the heat that each mode carries, and that of the free path needn't be the product of the other two. These medians follow whichever modes still carry the heat, so more scattering can raise them.", "Branches are counted from the lowest at each wavevector.", "The phonons' mesh has 3,971 wavevectors, and a listed mode's share of the heat is that of all its equivalent wavevectors together. The modes nearest Γ also stand for the longer waves that the mesh misses, so their shares, and those of the lowest frequencies, depend on the mesh. The four-phonon rates are sampled at random, so the lifetime and share of a mode that is scattered mostly that way can be far off.", "The grains' walls are taken to scatter every phonon. The values by axis within one grain have the bulk crystal's tunnelling.", "Wavevectors q are in the reciprocal axes of the conventional cell.", "The values leave out spin–orbit coupling.", "The remaining notes are on the crystal's structure and ground state.", "The gap in r²SCAN+rVV10 is typically 20 to 30% too narrow, by our tests.", "With spin–orbit coupling a gap in r²SCAN+rVV10 is usually too narrow, so it needn't be nearer the real one than the gap without."], "caution": "Some of these results are doubtful; see the notes after them.", "structure": {"cell": {"a": 4.339, "c": 7.156}, "sites": [["Al", "2b", "1/3", "2/3", 0], ["Sb", "2b", "1/3", "2/3", 0.3736]], "relaxed_in": "r²SCAN+rVV10", "starting_structure": "a calculated one from the Materials Project"}, "values": {"conductivity_W_per_m_K": 18, "conductivity_by_axis_W_per_m_K": {"a": 18, "b": 18, "c": 18}, "isotopically_pure_conductivity_W_per_m_K": 18, "conductivity_in_100_nm_grains_W_per_m_K": 8.5, "conductivity_by_axis_within_one_100_nm_grain_W_per_m_K": {"a": 8.8, "b": 8.8, "c": 8.1}, "frequency_below_which_heat_is_carried_in_100_nm_grains_cm-1": {"50%": 72, "90%": 115}, "percent_of_heat_by_the_lowest_three_branches_in_100_nm_grains": 57, "lattice_thermal_diffusivity_mm2_per_s": 13, "isochoric_heat_capacity_MJ_per_m3_K": 1.39, "heat_carriers": {"median_free_path_nm": 110, "median_speed_km_per_s": 2.4, "median_lifetime_ps": 36, "percent_of_heat_capacity_that_carries_half_the_heat": 2.4}, "frequency_below_which_heat_is_carried_cm-1": {"50%": 55, "90%": 100}, "percent_of_heat_by_frequency_cm-1": {"0 to 20": 8, "20 to 40": 24, "40 to 60": 22, "60 to 80": 21, "80 to 100": 15, "100 to 120": 6, "over 120": 4}, "percent_of_heat_by_branch": {"1": 22, "2": 26, "3": 21, "4": 11, "5": 17, "6": 1, "7 to 12": 2}, "modes_that_carry_the_most_heat": [{"branch": 3, "at": "q = (1/19, 0, 1/11)", "equivalent_wavevectors": 12, "frequency_cm-1": 30, "speed_km_per_s": 4.6, "lifetime_ps": 200, "percent_of_heat": 3.9}, {"branch": 3, "at": "q = (1/19, 0, 0)", "equivalent_wavevectors": 6, "frequency_cm-1": 23, "speed_km_per_s": 4.8, "lifetime_ps": 260, "percent_of_heat": 3.3}, {"branch": 2, "at": "q = (1/19, 0, 1/11)", "equivalent_wavevectors": 12, "frequency_cm-1": 19, "speed_km_per_s": 3.0, "lifetime_ps": 260, "percent_of_heat": 2.2}, {"branch": 1, "at": "q = (1/19, 0, 1/11)", "equivalent_wavevectors": 12, "frequency_cm-1": 16, "speed_km_per_s": 2.5, "lifetime_ps": 270, "percent_of_heat": 1.5}, {"branch": 2, "at": "q = (1/19, 0, 0)", "equivalent_wavevectors": 6, "frequency_cm-1": 13, "speed_km_per_s": 2.6, "lifetime_ps": 410, "percent_of_heat": 1.5}, {"branch": 3, "at": "q = (1/19, 0, 2/11)", "equivalent_wavevectors": 12, "frequency_cm-1": 47, "speed_km_per_s": 4.7, "lifetime_ps": 89, "percent_of_heat": 1.4}, {"branch": 1, "at": "q = (1/19, 0, 0)", "equivalent_wavevectors": 6, "frequency_cm-1": 11, "speed_km_per_s": 2.4, "lifetime_ps": 400, "percent_of_heat": 1.2}, {"branch": 3, "at": "q = (1/19, 1/19, 1/11)", "equivalent_wavevectors": 12, "frequency_cm-1": 42, "speed_km_per_s": 4.3, "lifetime_ps": 87, "percent_of_heat": 1.2}], "heat_capacity_weighted_anharmonic_linewidth_percent_of_frequency": 0.68, "cubic_forces_at_classical_thermal_displacements_percent_of_harmonic": 24, "four_phonon_percent_of_heat_carrying_phonons_scattering": 34, "tunnelling_percent_of_conductivity": 0}, "ground_state": {"method": "r²SCAN+rVV10", "program": "dft", "energy_above_hull_meV_per_atom": 7, "magnetic_order": "none"}, "notes_on_the_results": {"notes": ["The conductivity would be 127% higher without four-phonon scattering, and 1% higher in the relaxation-time approximation. The rise without four-phonon scattering is more than those collisions' share suggests, partly since it rests on modes with little other scattering, which are sampled coarsely.", "Our own correction for the longest sound waves, which phono3py's mesh samples poorly, gives 7% of the conductivity.", "By the fitted force constants, the lowest optical mode at Γ is 49 cm⁻¹, moving the atoms mostly perpendicular to c, with 83% of its kinetic energy on Sb and 17% on Al; and the lowest mode of the waves that double the cell, at A, is 42 cm⁻¹, moving the atoms mostly perpendicular to c, with 83% of its kinetic energy on Sb and 17% on Al.", "A separate calculation of its harmonic spectrum, by frozen waves, found no imaginary mode at its own wavevectors.", "The remaining notes are on the crystal's structure and ground state.", "The crystal lies 7 meV per atom above another structure of this formula, a measured one (COD 9008832) in space group F-43m."]}, "run_times": {"this_property": ["Drawing of randomly displaced supercells: 1 s on 4 vCPUs (Intel Xeon).", "r²SCAN+rVV10 single point, 66 runs: from 7 s (28 atoms, 8 k-points) to 14 s (32 atoms, 18 k-points) on 16 vCPUs (AMD EPYC), summing to 11 min.", "r²SCAN+rVV10 single point, 46 runs: from 9 s (16 atoms, 12 k-points) to 19 s (20 atoms, 16 k-points) on 4 vCPUs (AMD EPYC), summing to 10 min.", "r²SCAN DFPT permittivity and Born charges with their ground state (4 atoms, 245 k-points, 600-point k-mesh for the density and further k-points of its own for the field's response): 35 s on 4 vCPUs (AMD EPYC).", "phono3py and FourPhonon, phonon Boltzmann transport with three-phonon scattering and randomly sampled four-phonon processes, after a fit of force constants to given forces (4 atoms, 3,971 three-phonon q-points): 3.7 min on 16 vCPUs (AMD EPYC).", "Together these used 4.7 vCPU-hours."]}}